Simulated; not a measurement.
{"material": "amorphous SiO₂/largely crystalline HfO₂ with an oxide layer of Pr", "family": "dipole layers between amorphous silica and largely crystalline hafnia", "design": {"dopant": "Pr", "codopant": null, "share": 50}, "added_cations_1e14_per_cm2": {"Pr": 7.26}, "method": "Learned potentials made this structure. NEP89 quenched the two films, and PET-MAD relaxed them, and then, with every mass set to 25 u, melted the middle of the stack at 5000 K, held it at 3200 K for 4.5 ps, cooled it to 1400 K in 9 ps and then to 100 K, and relaxed it. r²SCAN in our DFT code at 500 eV (PAW, Γ point, dipole correction) then relaxed it for up to 12 steps, towards 0.12 eV/Å. Atoms tagged 0 stayed where the potentials put them, and those tagged 2 moved as one body. The undoped stacks' and crystalline oxides' values were calculated beforehand in our DFT code, with the same PAW files. A threshold shift is the vacuum step of a blank, which is the same stack with a layer of HfO₂, less this stack's. The learned potential is poor for open 4f shells, so it melted La in place of Pr, and only the DFT relaxation tells the two apart. There Pr is trivalent, with its 4f electrons held in the core, so their levels are left out of the gap.", "check_against_measurements": "This method missed its check: for six elements, differences between mean shifts were 0.32 V off, where 0.25 was allowed and predicting no change gives 0.44. That supports a large change's direction, and not its size. The other quantities are unchecked. No measured shift was compared for Pr.", "limits": "There is no silicon channel, gate metal or fixed charge, and the layer was put at the interface by hand. The potentials have no explicit long-range electrostatics. PET-MAD's energies favour large dipoles more than r²SCAN's do, so it probably exaggerates differences between layers. The slab's free faces can set its gap. The melt's height is fixed by an assumed volume for each oxide, which the added thickness mostly repeats.", "note": "This is one small glass. Its step scatters from glass to glass by 0.6 to 1.2 V, depending on the layer, so only the mean of many is a prediction. A state's shares are as our DFT code divides it among the atoms, and another division would give other shares.", "caution": "Some of these results are doubtful; see the notes after them.", "zero_of_the_shifts": "The blank only adds HfO₂ to HfO₂, which should shift nothing, yet its vacuum step lies 0.26 ± 0.05 V from that of the stack with no layer, for an unknown cause. So the zero of these shifts is unsure by about that much, and those from the blank were mostly more negative than the measured ones.", "threshold_shift_of_all_cells_V": {"mean": -0.682, "standard_error": 0.071, "cells": 128, "mean_from_the_stack_with_no_layer": -0.417}, "r2SCAN": {"vacuum_step_hafnia_less_silica_eV": -0.005, "slab_gap_eV": 3.889, "highest_filled_state_shares": {"O": 0.94, "Si": 0.0, "Hf": 0.05, "Pr": 0.01}, "lowest_empty_state_shares": {"O": 0.7, "Si": 0.26, "Hf": 0.0, "Pr": 0.04}, "threshold_shift_V": -0.911, "largest_force_left_eV_per_angstrom": 1.104, "dopants": {"Pr": {"effective_coordination_number": 5.56, "oxygen_bond_angstrom": 2.419, "share_of_its_oxygens_on_Si": 0.5, "share_of_its_oxygens_on_Hf": 0.57}}, "Si_O_Si_bridges": 41, "oxygens_on_one_Si": 14, "O_O_bonds": 0}, "structure_from_the_learned_potentials": {"cell_angstrom": [10.5, 10.5, 30.0], "elements": "O O O O O O O O O O Si O O Si O Si O Si Si Si O O Si O Si Si O O O O O O O O O Si Si Si Si O O O O Si Si Si Si O O O O O O Si O Si Si Si O Si Si O O O Si O O O O O O O O O Hf O O Hf O O O O Hf Hf O Hf Hf O O O O O O O Hf Hf Hf O O O Hf O O O O Hf O O O O O Hf Hf O O O O Hf O O O Hf Hf O O Hf Hf O O O Hf O Hf O O Hf Hf O Hf O Hf O O O O O O Pr O Pr Pr O O O Pr O O Pr Pr O Pr O Pr O", "tags": "11111101011001100110110011000111111010000000110010101101010001010100000021221212222211112112111112211221111222121222221121212211222221111121221111111111111111111111", "positions_angstrom": [[4.106, 4.23, 12.881], [8.994, 8.376, 15.362], [10.062, 5.093, 11.332], [1.332, 0.487, 10.267], [1.402, 4.228, 12.956], [9.242, 3.456, 13.359], [4.453, 9.65, 7.077], [1.556, 9.265, 14.07], [8.537, 1.467, 6.628], [8.224, 6.883, 11.055], [4.48, 5.774, 12.491], [7.376, 3.233, 5.316], [0.946, 4.693, 7.317], [5.439, 10.385, 14.636], [6.06, 0.139, 10.975], [6.876, 3.673, 9.239], [5.668, 2.308, 6.84], [5.83, 9.322, 11.931], [1.458, 2.076, 10.607], [7.638, 4.477, 6.356], [7.65, 4.524, 10.345], [6.963, 2.121, 9.761], [7.037, 1.801, 6.101], [3.736, 7.984, 9.136], [1.59, 3.952, 17.363], [10.385, 10.292, 9.87], [4.227, 7.091, 6.729], [0.634, 2.072, 6.909], [2.06, 8.692, 7.211], [9.525, 10.142, 11.209], [2.79, 2.458, 14.371], [4.22, 5.91, 10.854], [8.451, 6.586, 13.642], [0.088, 2.517, 11.423], [8.558, 5.904, 16.304], [10.15, 5.696, 7.341], [2.763, 3.294, 13.017], [1.544, 3.213, 7.647], [5.978, 0.838, 9.488], [6.539, 0.26, 5.724], [0.088, 8.867, 9.043], [5.784, 6.479, 8.706], [7.687, 3.846, 7.854], [4.573, 2.698, 7.966], [7.409, 6.986, 12.493], [4.805, 7.062, 9.901], [0.469, 8.68, 7.461], [9.09, 5.178, 6.216], [5.434, 8.15, 10.918], [5.279, 3.87, 8.881], [4.909, 9.802, 13.173], [10.352, 9.984, 6.685], [2.68, 2.386, 11.62], [9.188, 6.776, 15.143], [9.738, 0.863, 8.816], [10.425, 3.894, 12.381], [5.798, 6.813, 7.099], [8.902, 5.585, 10.334], [4.536, 1.378, 8.922], [9.944, 0.983, 7.215], [3.575, 8.362, 7.547], [6.11, 6.05, 12.628], [6.461, 5.6, 6.27], [4.35, 0.595, 15.622], [6.073, 9.755, 6.94], [7.172, 8.638, 12.617], [9.519, 5.755, 8.834], [6.605, 8.215, 6.788], [3.15, 3.108, 7.306], [6.627, 10.364, 8.356], [1.504, 2.949, 9.234], [10.481, 7.232, 6.944], [4.738, 1.322, 22.867], [0.247, 3.717, 16.58], [1.236, 8.044, 24.257], [1.233, 9.298, 22.674], [8.133, 10.344, 18.942], [6.484, 5.459, 23.156], [4.734, 2.532, 18.962], [1.238, 6.572, 22.869], [6.484, 4.084, 24.627], [8.232, 9.3, 22.674], [9.985, 5.461, 23.157], [4.737, 2.792, 24.258], [6.314, 4.418, 16.725], [1.389, 3.928, 20.681], [9.958, 0.902, 19.11], [10.016, 4.99, 20.969], [8.235, 6.575, 22.866], [9.94, 10.374, 20.944], [2.926, 5.285, 20.938], [1.238, 4.046, 22.677], [6.543, 7.925, 20.897], [4.4, 0.096, 18.833], [2.97, 6.367, 18.755], [1.364, 8.964, 20.476], [2.836, 1.32, 19.444], [2.987, 1.644, 24.684], [2.985, 4.085, 24.635], [9.977, 0.917, 17.103], [8.065, 3.985, 20.583], [9.98, 1.646, 24.684], [2.987, 6.896, 24.684], [6.502, 5.177, 21.013], [6.732, 1.603, 17.251], [4.778, 3.97, 20.512], [1.311, 10.352, 19.034], [6.485, 9.336, 24.632], [8.236, 1.327, 22.858], [4.735, 6.574, 22.865], [3.066, 2.744, 20.843], [9.983, 0.21, 23.157], [6.536, 1.329, 19.254], [6.484, 6.893, 24.684], [9.985, 6.895, 24.683], [4.741, 9.299, 22.672], [4.732, 4.047, 22.676], [2.985, 0.21, 23.157], [2.936, 10.428, 21.032], [2.509, 9.418, 16.57], [1.234, 1.322, 22.874], [4.973, 9.029, 20.449], [4.737, 8.044, 24.256], [8.48, 2.401, 19.29], [2.986, 9.337, 24.626], [8.235, 2.794, 24.253], [4.391, 9.366, 17.159], [6.428, 0.013, 20.909], [8.235, 4.052, 22.671], [6.49, 1.643, 24.681], [8.234, 8.044, 24.258], [9.984, 4.087, 24.628], [6.488, 0.207, 23.156], [3.224, 7.953, 20.14], [0.77, 2.27, 19.826], [9.948, 6.473, 19.373], [8.209, 8.946, 20.509], [2.701, 5.024, 16.842], [1.235, 2.795, 24.261], [10.038, 7.812, 20.866], [2.986, 5.457, 23.161], [9.98, 9.337, 24.629], [1.129, 7.444, 18.865], [6.458, 2.725, 20.731], [3.672, 6.777, 13.408], [8.506, 7.695, 18.844], [9.643, 0.372, 14.168], [10.184, 8.793, 13.184], [8.428, 5.033, 18.885], [6.575, 6.45, 17.978], [8.146, 10.255, 16.266], [3.882, 7.344, 17.266], [1.25, 4.831, 18.812], [0.244, 6.648, 14.732], [8.436, 1.397, 12.65], [2.374, 2.506, 17.646], [4.672, 5.313, 19.01], [4.675, 2.974, 16.558], [8.473, 3.558, 16.844], [6.772, 0.765, 14.335], [1.506, 0.65, 15.462], [5.714, 8.582, 18.561], [2.392, 7.292, 15.212], [5.831, 9.135, 15.664]]}, "structure_after_r2SCAN": {"cell_angstrom": [10.5, 10.5, 30.0], "elements": "O O O O O O O O O O Si O O Si O Si O Si Si Si O O Si O Si Si O O O O O O O O O Si Si Si Si O O O O Si Si Si Si O O O O O O Si O Si Si Si O Si Si O O O Si O O O O O O O O O Hf O O Hf O O O O Hf Hf O Hf Hf O O O O O O O Hf Hf Hf O O O Hf O O O O Hf O O O O O Hf Hf O O O O Hf O O O Hf Hf O O Hf Hf O O O Hf O Hf O O Hf Hf O Hf O Hf O O O O O O Pr O Pr Pr O O O Pr O O Pr Pr O Pr O Pr O", "tags": "11111101011001100110110011000111111010000000110010101101010001010100000021221212222211112112111112211221111222121222221121212211222221111121221111111111111111111111", "positions_angstrom": [[4.233, 4.185, 12.755], [9.494, 8.288, 15.206], [10.2, 4.931, 11.214], [1.362, 0.446, 10.212], [1.534, 4.134, 12.898], [9.287, 3.463, 13.304], [4.453, 9.65, 7.077], [1.679, 9.275, 13.679], [8.537, 1.467, 6.628], [8.463, 6.8, 11.229], [4.581, 5.729, 12.392], [7.376, 3.233, 5.316], [0.946, 4.693, 7.317], [5.554, 10.379, 14.34], [6.173, 0.104, 10.928], [6.876, 3.673, 9.239], [5.668, 2.308, 6.84], [5.93, 9.253, 11.84], [1.519, 2.03, 10.573], [7.638, 4.477, 6.356], [7.678, 4.53, 10.327], [6.97, 2.123, 9.754], [7.037, 1.801, 6.101], [3.736, 7.984, 9.136], [1.81, 3.71, 16.683], [10.4, 10.295, 9.83], [4.227, 7.091, 6.729], [0.634, 2.072, 6.909], [2.06, 8.692, 7.211], [9.462, 10.146, 11.096], [3.049, 2.344, 14.18], [4.198, 5.896, 10.789], [8.211, 6.45, 13.925], [0.189, 2.419, 11.458], [9.586, 5.841, 16.296], [10.15, 5.696, 7.341], [2.912, 3.235, 12.88], [1.544, 3.213, 7.647], [5.978, 0.838, 9.488], [6.539, 0.26, 5.724], [0.088, 8.867, 9.043], [5.784, 6.479, 8.706], [7.687, 3.846, 7.854], [4.573, 2.698, 7.966], [7.477, 6.888, 12.566], [4.807, 7.053, 9.877], [0.469, 8.68, 7.461], [9.09, 5.178, 6.216], [5.562, 8.118, 10.795], [5.279, 3.87, 8.881], [4.895, 9.741, 12.97], [10.352, 9.984, 6.685], [2.808, 2.345, 11.48], [9.562, 6.69, 14.914], [9.738, 0.863, 8.816], [10.537, 3.837, 12.377], [5.798, 6.813, 7.099], [8.988, 5.523, 10.359], [4.536, 1.378, 8.922], [9.944, 0.983, 7.215], [3.575, 8.362, 7.547], [6.211, 5.93, 12.416], [6.461, 5.6, 6.27], [4.524, 0.538, 15.385], [6.073, 9.755, 6.94], [7.218, 8.539, 12.596], [9.519, 5.755, 8.834], [6.605, 8.215, 6.788], [3.15, 3.108, 7.306], [6.627, 10.364, 8.356], [1.504, 2.949, 9.234], [10.481, 7.232, 6.944], [4.918, 1.116, 22.228], [0.578, 3.354, 15.78], [1.416, 7.837, 23.618], [1.413, 9.091, 22.034], [8.312, 10.144, 18.316], [6.665, 5.252, 22.517], [4.927, 2.318, 18.364], [1.418, 6.366, 22.23], [6.664, 3.878, 23.987], [8.412, 9.093, 22.035], [10.165, 5.254, 22.517], [4.918, 2.585, 23.619], [6.709, 4.375, 15.88], [1.532, 3.767, 20.022], [10.138, 0.723, 18.59], [10.184, 4.824, 20.264], [8.415, 6.368, 22.227], [10.109, 10.145, 20.355], [3.097, 5.107, 20.234], [1.419, 3.84, 22.038], [6.721, 7.73, 20.375], [4.658, -0.101, 18.348], [3.127, 6.133, 18.148], [1.517, 8.731, 19.81], [3.033, 1.127, 18.877], [3.167, 1.438, 24.045], [3.165, 3.879, 23.996], [10.138, 0.88, 16.604], [8.24, 3.812, 19.968], [10.161, 1.439, 24.045], [3.167, 6.689, 24.045], [6.651, 4.994, 20.375], [7.009, 1.584, 16.724], [4.958, 3.763, 19.884], [1.473, 10.153, 18.423], [6.665, 9.129, 23.993], [8.416, 1.121, 22.219], [4.916, 6.368, 22.226], [3.243, 2.581, 20.229], [10.163, 0.003, 22.518], [6.721, 1.149, 18.684], [6.664, 6.687, 24.044], [10.165, 6.689, 24.043], [4.922, 9.092, 22.032], [4.913, 3.84, 22.036], [3.165, 0.003, 22.517], [3.107, 10.222, 20.418], [2.689, 9.297, 16.16], [1.415, 1.116, 22.234], [5.149, 8.817, 19.898], [4.917, 7.837, 23.617], [8.705, 2.189, 18.808], [3.166, 9.13, 23.986], [8.416, 2.587, 23.614], [4.572, 9.17, 16.714], [6.637, -0.197, 20.303], [8.416, 3.845, 22.032], [6.67, 1.436, 24.042], [8.415, 7.838, 23.618], [10.164, 3.881, 23.989], [6.668, 0.0, 22.517], [3.369, 7.756, 19.491], [0.989, 2.043, 19.28], [10.046, 6.253, 18.445], [8.377, 8.711, 19.876], [2.911, 4.818, 16.219], [1.416, 2.589, 23.622], [10.248, 7.606, 20.024], [3.166, 5.251, 22.522], [10.16, 9.13, 23.99], [1.32, 7.177, 18.033], [6.628, 2.537, 20.146], [3.878, 6.798, 13.298], [8.531, 7.47, 18.214], [9.659, 0.322, 13.885], [10.256, 8.778, 12.911], [8.478, 4.766, 18.248], [6.674, 6.192, 17.396], [8.313, 10.179, 15.811], [4.082, 7.14, 16.69], [1.378, 4.546, 18.105], [0.344, 6.534, 13.906], [8.462, 1.44, 12.392], [2.593, 2.29, 17.076], [4.859, 5.006, 18.29], [4.929, 2.934, 16.05], [8.77, 3.358, 16.289], [6.816, 0.797, 13.92], [1.616, 0.623, 15.176], [5.872, 8.315, 18.042], [2.386, 7.312, 14.884], [6.083, 9.119, 15.276]]}, "notes_on_the_results": {"known_limit": "Where our DFT code holds a lanthanide's 4f shell in the core, it uses pslibrary's PAW files with an added f projector. That projector was set by agreement with VASP, so a repeat in VASP isn't wholly independent. "}, "run_times": ["melt and quench of 2 cells with the learned potential PET-MAD, 64 runs (164 atoms): 1,977 to 4,476 s each on 4 vCPUs (AMD EPYC, Intel Xeon).", "r²SCAN relaxation in our DFT code, 128 runs (164 atoms): 141 to 1,120 s each on 16 vCPUs (AMD EPYC, Intel Xeon).", "HSE06 single point in our DFT code, 4 runs (164 atoms): 504 to 854 s each on 16 vCPUs (AMD EPYC, Intel Xeon)."]}